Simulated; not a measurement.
{"formula": "Cr2SiO4", "space_group": "Fddd", "property": "relaxed structure and ground state", "method": {"name": "SCAN", "program": "VASP 6.6.1", "in_general": "The crystal is relaxed with density functional theory in VASP, a plane-wave PAW code, using SCAN, a meta-GGA functional, with spin. DFT starts from a learned potential's guess (PET-MAD or PET-OMat) where that lies near the starting structure, and from the starting structure too where the guess goes far. A few collinear magnetic orders are tried wherever a moment survives, and the relaxation keeps the starting symmetry unless such an order lowers it. All this is at 0 K, for perfectly ordered crystals, without zero-point energy, spin–orbit coupling, a Hubbard U or long-range dispersion forces. VASP gives the energies, forces and stresses, and our own optimiser moves the atoms and the cell, with the stress corrected for the finite cutoff."}, "structure": {"origin_choice": 2, "cell": {"a": 5.684, "b": 9.646, "c": 11.079}, "sites": [["Cr", "16f", 0.125, 0.4907, 0.125], ["Si", "8a", 0.125, 0.125, 0.125], ["O", "32h", 0.0448, 0.2703, 0.4507]], "relaxed_in": "SCAN", "starting_structure": "a measured one from the Crystallography Open Database", "before_relaxation": {"space_group": "Fddd", "origin_choice": 2, "cell": {"a": 5.701, "b": 9.585, "c": 11.165}, "sites": [["Cr", "16f", 0.125, 0.4815, 0.125], ["Si", "8a", 0.125, 0.125, 0.125], ["O", "32h", 0.0434, 0.2696, 0.4516]]}}, "values": {"volume_Å3_per_atom": 10.85, "density_g_per_cm3": 4.29, "formation_energy_eV_per_atom": -2.363, "band_gap_eV": 2.53, "least_direct_gap_eV": 2.71, "magnetic_order": "antiferromagnetic", "net_spin_moment_μB_per_formula_unit": 0.0, "largest_atomic_spin_moment_μB": 2.84}, "measured": ["Measured at an unlisted temperature: a = 5.701 Å, b = 9.585 Å and c = 11.165 Å (Miletich et al., Physics and Chemistry of Minerals, 1999; COD 9006641). The relaxed volume is 0.4% smaller. In the measured cell, the relaxed fractional coordinates put every atom within 0.09 Å of its measured place."], "notes_on_the_results": {"notes": ["Relaxed Cr₂SiO₄: space group Fddd, 14 atoms in the primitive cell, 10.85 Å³ per atom, 4.29 g/cm³", "Neighbours: Cr has 6 O (2 at 1.99, 2 at 2.08 and 2 at 2.82 Å) and 1 Cr at 2.59 Å [CrO₄ square, angles 80 to 101°; 2 more O at 3.09 Å]. Si has 4 O at 1.63 Å [SiO₄ tetrahedron, angles 103 to 118°]. O has 1 Si at 1.63 Å and 3 Cr (1 at 1.99, 1 at 2.08 and 1 at 2.82 Å). The shortest Cr–Si distance is 3.12 Å and Si–Si 3.94 Å.", "Formation energy: −2.363 eV per atom, from antiferromagnetic bcc Cr (space group Im-3m), Si (space group Fd-3m) and O₂ molecules.", "Magnetism: antiferromagnetic, with no net moment. Spins are opposed in all of the Cr–Cr pairs at 2.59 Å and in all at 3.12 Å. The spins form alternating (011) layers, 1.7 to 2.0 Å apart. The moments within atomic spheres, whose radii are about 0.4 of each atom's shortest bond and so grow with it, are Cr ±2.84 μB.", "This is the lowest state found from 20 collinear starts. On one structure close to the final one, rougher runs with fewer k-points give the states these energies in meV per Cr, by the share of Cr–Cr pairs that are opposed: this order (all at 2.59 Å and all at 3.12 Å), −426; all at 2.59 Å and 3/4 at 3.12 Å, −422; all at 2.59 Å and half at 3.12 Å, −421; all at 2.59 Å and none at 3.12 Å, −421; parallel, 0. With each relaxed and with the full k-points, this state lies 245 meV per Cr below parallel spins. The list leaves out further states, from −419 up.", "Band gap (SCAN): 2.53 eV, indirect, from a point near k = (0.8, 0, 0) to Γ. The least direct gap is 2.71 eV, at Γ. Here k is in the reciprocal axes of the conventional cell."]}, "run_times": {"this_calculation": ["VASP, SCAN single point, 13 runs (spin-polarised, light settings): from 8.5 min (14 atoms, 4×4×4 k-mesh) to 21 min (28 atoms, 32 k-points) on 4 vCPUs, summing to 2.4 h.", "VASP, SCAN single point, 16 runs (spin-polarised): from 5.5 min (28 atoms, 32 k-points, light settings) to 47 min (28 atoms, 96 k-points) on 16 vCPUs, summing to 3.6 h.", "The learned potential PET-OMat, finite-difference Hessian to precondition DFT's relaxation, 9 runs: from 8 s (14 atoms) to 16 s (28 atoms) on 4 vCPUs, summing to 2.0 min.", "VASP, SCAN relaxation, 8 runs (spin-polarised): from 9.3 min (14 atoms, 32 k-points, 3 steps) to 56 min (28 atoms, 18 k-points, 9 steps) on 16 vCPUs, summing to 3.7 h.", "VASP, SCAN relaxation (28 atoms, 48 k-points, spin-polarised, 5 steps): 44 min on 32 vCPUs (AMD EPYC).", "VASP, SCAN single point with band energies (14 atoms, 192 k-points, bands at 83 k-points, spin-polarised): 25 min on 16 vCPUs (AMD EPYC).", "Together these used 156 vCPU-hours."]}}